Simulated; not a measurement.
{"formula": "Hf3NbAl8", "space_group": "R3m", "property": "surface energy and work function", "of": {"face": "(0 1 -1 2)", "terminations": ["2 Hf, with 2 Al at 0.53 Å beneath it as cut", "6 Al, with HfNb at 1.60 Å beneath it as cut"]}, "method": {"name": "r²SCAN on a slab", "program": "dft", "known_error": "In our r²SCAN tests, work functions were 0.2 eV too low on average and up to 0.7 (37 faces of 16 crystals), and five elements' mean surface energies within 21% of measurement; compounds' are untested."}, "notes": ["The surface stress is rough: in our test on one face of a metal, it went from 0.8 to 1.9 N/m with the mesh and the thickness.", "The cut breaks 31.8 Hf–Al (3.03 to 3.10 Å), 12.7 Al–Al (2.60 to 2.61 Å), 6.4 Nb–Al (3.05 to 3.06 Å), 2.1 Hf–Hf (3.21 Å) and 2.1 Hf–Nb (3.19 Å) bonds per nm², for the two new faces together.", "The slab's two sides differ, so its energy and stress are their means, and any pair of numbers is in the order of the terminations.", "The slab is bare and stoichiometric. A learned potential (PET-OMat) chose its cut and starting positions, from which r²SCAN relaxed it, with its middle held. A reconstruction may have been missed, and no other thickness was tried.", "The values leave out spin–orbit coupling."], "values": {"mean_surface_energy_J_per_m2": 1.57, "work_function_eV": [3.61, 4.09], "mean_tensile_surface_stress_averaged_over_directions_N_per_m": 2.5, "outer_atoms_move_out_from_slab_middle_A": [{"Hf": -0.18}, {"Al": -0.02}]}, "structure": {"cell": {"a": 5.218, "c": 25.581}, "sites": [["Hf", "3a", 0, 0, 0], ["Hf", "3a", 0, 0, 0.126], ["Hf", "3a", 0, 0, 0.5024], ["Nb", "3a", 0, 0, 0.6255], ["Al", "3a", 0, 0, 0.3134], ["Al", "3a", 0, 0, 0.8137], ["Al", "9b", 0.1664, 0.8336, 0.8971], ["Al", "9b", 0.1665, 0.8335, 0.3964]], "relaxed_in": "r²SCAN", "starting_structure": "a calculated one from the Alexandria database", "slab": {"atoms": 36, "thickness_A": 12.8, "surface_cell": {"a": 5.22, "b": 9.04, "gamma": 90.0}}}, "ground_state": {"method": "r²SCAN", "program": "dft", "energy_above_hull_meV_per_atom": 32, "magnetic_order": "none"}, "notes_on_the_results": {"notes": ["Another cut of this face gives 1.55 J/m², as the mean of its two sides."]}, "run_times": {"this_property": ["The learned potential PET-OMat, first guess at the structure, which DFT may not use (12 atoms): 7 s on 4 vCPUs (AMD EPYC).", "The learned potential PET-OMat, screening and relaxations of candidate slabs, 3 runs (at most 112 atoms): from 52 s (1 face) to 3.2 min (12 faces) on 16 vCPUs, summing to 5.7 min.", "r²SCAN relaxation in a fixed cell, 6 runs (cell with vacuum): from 20 s (24 atoms, 49 k-points, 5 steps) to 3.3 min (72 atoms, 16 k-points, 5 steps) on 16 vCPUs (Intel Xeon), summing to 7.8 min.", "r²SCAN single point, 10 runs: from 21 s (24 atoms, 121 k-points, cell with vacuum) to 3.5 min (72 atoms, 36 k-points, cell with vacuum) on 16 vCPUs, summing to 13 min.", "Together these used 7.1 vCPU-hours.", "These runs were for 6 cuts of its faces together."]}}